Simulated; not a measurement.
{"formula": "RbFe2Se3", "space_group": "Cmcm", "property": "refractive index and optical absorption", "method": {"name": "r²SCAN+rVV10 by independent particles, moved to HSE06's gap, without excitons, local fields, phonons or spin–orbit coupling", "program": "dft", "known_error": "We have no test on magnets, and in our tests on 54 other crystals with direct gaps over 1.2 eV, it missed the refractive index measured below the gap by 3% on average."}, "notes": ["In a magnet one shift for all transitions is crude, and those within an ion's own shell, which colour many such crystals, are missing. Its magnetic order, with its orbitals, has less symmetry than the given structure, and so adds to any difference between polarisations. Domains, or warmth, would average that part out.", "HSE06 can open a false gap in a magnetic chalcogenide, pnictide or intermetallic compound of V, Cr, Fe, Co or Ni that is really a metal, or make a real gap far too wide: in one of our tests three times the measured one.", "The onsets share the error of HSE06's gap. In our tests on 44 magnetic insulators of 3d metals, HSE06 missed the measured gap, mostly an edge of absorption, by 0.7 eV on average, and was usually too wide.", "The remaining notes are on the crystal's structure and ground state.", "Without a U, the gap in r²SCAN+rVV10 of a compound with moments on an open d shell can be several times too narrow.", "r²SCAN+rVV10 can choose the wrong magnetic order, or give one to a crystal that really has none."], "structure": {"cell": {"a": 9.405, "b": 11.617, "c": 5.692}, "sites": [["Rb", "4c", 0, 0.1645, 0.25], ["Fe", "8e", 0.357, 0, 0], ["Se", "4c", 0, 0.6246, 0.25], ["Se", "8g", 0.2207, 0.8846, 0.25]], "relaxed_in": "r²SCAN+rVV10", "starting_structure": "a calculated one from the Materials Project"}, "values": {"refractive_index_at_long_wavelengths": 2.58, "electronic_permittivity": 6.66, "refractive_index_at_589_nm": 3.15, "refractive_index_at_589_nm_by_polarisation": {"along a": 3.32, "along b": 2.75, "along c": 3.35}, "birefringence_at_long_wavelengths": 0.348, "birefringence_at_589_nm": 0.6, "abbe_number": null, "onset_of_direct_absorption_at_1_per_μm_eV": 2.2, "onset_above_band_gap_eV": 0.21, "onset_of_direct_absorption_at_10_per_μm_eV": 2.34, "direct_absorption_at_589_nm_per_μm": 0, "efficiency_of_an_ideal_solar_cell_0.5_μm_thick_by_direct_absorption_percent": 16.4}, "ground_state": {"method": "r²SCAN+rVV10", "program": "dft", "energy_above_hull_meV_per_atom": 0, "magnetic_order": "antiferromagnetic"}, "notes_on_the_results": {"notes": ["Every transition is moved up by 0.90 eV, which makes the least direct gap 2.17 eV, as in HSE06. The band gap in HSE06 is 1.99 eV, and without phonons nothing is absorbed between the two.", "The transition across r²SCAN+rVV10's least direct gap is weak: its Kane energy 2|p|²/m is 0.17 eV, as a mean over polarisations (0.30 along a, 0.01 along b and 0.20 along c). That is summed over the 2 transitions within about 0.03 eV of the lowest. The first transition at that point whose mean Kane energy is 1 eV or more lies 1.06 eV higher.", "Some polarisation reaches 1 per μm at 2.19 eV, and at 2.28 eV all of them do, a spread of 0.09 eV. By axis, it is first reached at 2.19 eV along a, 2.28 eV along b and 2.19 eV along c.", "Up to 9 eV, the mean ε₂, smoothed, has peaks of 8.2 at 2.8 eV and 8.6 at 3.3 eV.", "The mean index rises by 0.5268 from 656 to 486 nm, for an Abbe number of 4.1, which doesn't count, since the crystal absorbs at or near those wavelengths.", "Sunlight (AM1.5G) offers 14.8 mA/cm² above the band gap of 1.99 eV, of which a film 500 nm thick on a mirror, with no reflection at its front, absorbs 10.6 by direct transitions. With only the radiative loss of a perfect absorber with that gap, a film's efficiency would be 16.4%."]}, "run_times": {"this_property": ["HSE06 single point with band energies (24 atoms, 12 k-points, bands at 10 k-points, spin-polarised): 2.1 min on 32 vCPUs (AMD EPYC).", "r²SCAN+rVV10 single point with independent-particle optics, 2 runs (24 atoms, 64 k-points, spin-polarised): 1.9 min (1 k-point for the optics, 76 empty bands) and 2.2 h (152 empty bands) on 16 vCPUs (AMD EPYC).", "Together these used 37 vCPU-hours."]}}